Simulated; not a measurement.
{"formula": "BaSrCu2", "space_group": "P6_3mc", "property": "plasma frequency and Fermi velocity", "method": {"name": "r²SCAN+rVV10", "program": "The DFT code and BoltzTraP2 26.3.1", "known_error": "In our tests on 28 metals, its plasma frequencies missed the measured ones by 13% in the median and were mostly too high, most of all in the magnets Fe and FeSn, at 1.7 and 2.6 times the measured."}, "notes": ["BoltzTraP2 interpolated the bands from 455 irreducible k-points. The sums over the Fermi surface are at 300 K, without spin–orbit coupling. The plasma frequency is Drude's, unscreened. All electrons are taken to have one mean free path λ, which isn't calculated. Correlations that make electrons heavier are left out."], "values": {"plasma_frequency_eV": 2.93, "rms_fermi_velocity_1e5_m_per_s": 4.79, "resistivity_times_mean_free_path_1e-16_ohm_m2": 30.8, "lowest_plasma_frequency_eV": 2.85, "highest_plasma_frequency_eV": 3.07, "resistivity_times_mean_free_path_along_best_axis_1e-16_ohm_m2": 29.9, "resistivity_times_mean_free_path_along_worst_axis_1e-16_ohm_m2": 32.5}, "structure": {"cell": {"a": 4.334, "c": 16.016}, "sites": [["Ba", "2b", "1/3", "2/3", 0], ["Sr", "2b", "1/3", "2/3", 0.2547], ["Cu", "2a", 0, 0, 0.1328], ["Cu", "2b", "1/3", "2/3", 0.6329]], "relaxed_in": "r²SCAN+rVV10", "starting_structure": "a calculated one from the Open Quantum Materials Database"}, "ground_state": {"method": "r²SCAN+rVV10", "program": "dft", "energy_above_hull_meV_per_atom": 5, "magnetic_order": "none"}, "notes_on_the_results": {"notes": ["The plasma frequency is 2.85 eV in the ab plane and 3.07 along c, with a root mean square of 2.93. On their own k-mesh, these sums have 0.46 states per eV and atom at the Fermi level.", "The resistivity times λ is 29.9 × 10⁻¹⁶ Ω m² in the ab plane and 32.5 along c, with a harmonic mean of 30.8."]}, "run_times": {"this_property": ["r²SCAN+rVV10 single point with band energies (8 atoms, 243 k-points, bands at 32 k-points): 24 s on 4 vCPUs (AMD EPYC).", "r²SCAN+rVV10 single point with band energies, 6 runs (8 atoms, 243 k-points): from 15 s (bands at 81 k-points) to 26 s (bands at 455 k-points) on 16 vCPUs (AMD EPYC), summing to 2.2 min.", "BoltzTraP2, band interpolation and Boltzmann transport, 4 runs (8 atoms, 5 bands): from 4 s (32 irreducible k-points) to 8 s (455 irreducible k-points) on 4 vCPUs (Intel Xeon), summing to 24 s.", "Together these used 38 vCPU-minutes."]}}